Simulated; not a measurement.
{"formula": "NaPu2Br6", "space_group": "R3", "property": "orbital make-up of the electronic states", "method": {"name": "r²SCAN+U (U = 1 eV on Pu), with Löwdin's projections of the states", "program": "dft", "known_error": "We haven't tested it with a U on an f shell, and without a U another choice of orbitals often changes a share by 10 to 60% of itself, and typically moves a centre by 0.1 eV, or by 0.3 for an early metal's d and 0.7 for a metal's p."}, "notes": ["The DFT code projects the states on free atoms' orbitals, made orthogonal by Löwdin's method, and our own script averages over energy, so counts and shares are approximate.", "A shell's centre is the mean energy of the middle 80% of its filled states, over all its element's atoms, and its marks are the means around their 10% and 90% points. Its count includes its share of the bonds, so a formally empty shell has one too.", "Energies are from the valence-band top, and states are counted down to −12 eV, or −17 for Pu 6d and Br 4p. A shell may have gaps between its marks, so its centre is a mean and needn't be a level. Weight in a distant band can pull a mark far out, and the centre too.", "The U lowers the filled states of the shell that it acts on and raises the empty ones, so these figures depend on its size.", "In reality the 5f states of Pu are much changed by spin–orbit coupling and by correlation, which are left out, so their figures are only a rough guide.", "The shares of the highest filled and the lowest empty state are means over any states that are degenerate with them. Those within 0.3 eV can differ, since a flatter band nearby can outweigh that state.", "The rest of the states lies in shells that aren't named, such as most elements' outer s, or in no orbital, as between the atoms. Most metals' empty p shells aren't projected on, so their neighbours' counts and shares take in part of that weight.", "The d shell of Pu is wide enough to take in part of the neighbours' states, so its weight in the filled states can be too high.", "These states are calculated without spin–orbit coupling, which would split Br 4p.", "The remaining notes are on the crystal's structure and ground state.", "In our tests, r²SCAN+U put plutonium's dihalides, Pu₂Cl₅ and Pu₂Br₅ 40 to 110 meV per atom below mixtures of the metal and the trihalide. That is doubtful, since a study of the phase diagram of Pu and PuCl₃ found no lower chloride (Los Alamos report LADC-5728).", "r²SCAN+U can choose the wrong magnetic order, or give one to a crystal that really has none."], "caution": "The crystal's structure or ground state is in some doubt; see the notes after the results.", "structure": {"cell": {"a": 7.465, "c": 20.352}, "sites": [["Na", "3a", 0, 0, 0], ["Pu", "3a", 0, 0, 0.31], ["Pu", "3a", 0, 0, 0.4988], ["Br", "9b", 0.0199, 0.3532, 0.5721], ["Br", "9b", 0.0349, 0.6746, 0.0705]], "relaxed_in": "r²SCAN+U (U = 1 eV on Pu)", "starting_structure": "a calculated one from the Alexandria database"}, "values": {"filled_shells": {"Pu 6d": {"electrons_per_atom": 1.6, "centre_eV": null, "lower_mark_eV": null, "upper_mark_eV": -3.7}, "Pu 5f": {"electrons_per_atom": 5.6, "centre_eV": -1.22, "lower_mark_eV": -2.3, "upper_mark_eV": -0.5}, "Br 4p": {"electrons_per_atom": 5.4, "centre_eV": -4.13, "lower_mark_eV": -5.1, "upper_mark_eV": -3.4}}, "shares_within_0.3_eV_of_the_valence_band_top_percent": {"Pu 5f": 90, "Pu 6d": 6, "Br 4p": 2, "the rest": 2}, "shares_within_0.3_eV_of_the_conduction_band_bottom_percent": {"Pu 5f": 92, "Br 4p": 5, "Pu 6d": 2, "the rest": 1}, "shares_of_the_highest_filled_state_percent": {"Pu 5f": 90, "Pu 6d": 5, "Br 4p": 3, "the rest": 2}, "shares_of_the_lowest_empty_state_percent": {"Pu 5f": 94, "Br 4p": 3, "Pu 6d": 2, "the rest": 1}, "other_spins_edge_below_the_valence_band_top_eV": 3.22, "other_spins_edge_above_the_conduction_band_bottom_eV": 1.89, "top_and_bottom_have_opposite_spins": false}, "ground_state": {"method": "r²SCAN+U", "program": "dft", "energy_above_hull_meV_per_atom": 20, "magnetic_order": "ferromagnetic"}, "notes_on_the_results": {"notes": ["Part of Pu 6d lies far down, among the s bands, which pull its lower mark down to −16.3 eV, and can pull its centre too, which comes out at −6.45 eV, so neither is given as a value.", "The remaining notes are on the crystal's structure and ground state.", "The ground state's moments on plutonium are the spins alone, without the orbital moments that spin–orbit coupling brings. The real moments on plutonium, and their order, may be quite different, or they may vanish.", "An order of the f orbitals strains the crystal by up to 1.0% and shifts atoms by up to 0.03 Å, which is averaged out in the structure that is given.", "The electrons with a U may settle in several states, and this is the lowest that a search found in this cell."]}, "run_times": {"this_property": ["r²SCAN+U single point with density of states (9 atoms, 5×5×5 k-mesh, 648-point k-mesh for the density of states, spin-polarised): 4.4 min on 16 vCPUs (Intel Xeon)."]}}